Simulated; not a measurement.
{"formula": "BaMgRh", "space_group": "P4/nmm", "property": "Bader charges", "method": {"name": "r²SCAN, with Bader's analysis of the density", "program": "our DFT code", "known_error": "In our tests on over 100 crystals, our DFT code's and VASP's mean charges of an element differed by 0.01 e in the median, and by about 0.3 e at most, in perchlorates, where our DFT code's match a calculation with all the electrons."}, "notes": ["A Bader charge is not an oxidation state: in a salt it's usually smaller, and in an alloy it also counts how the atoms share the space.", "Our own script averages the atoms' charges, and gives any maximum of the density on a bond between two like atoms of a non-metal or metalloid to those atoms.", "Electrons between the atoms, as in an electride, count as an atom's unless the density has a maximum there."], "structure": {"origin_choice": 2, "cell": {"a": 4.273, "c": 8.631}, "sites": [["Ba", "2c", 0.25, 0.25, 0.3268], ["Mg", "2a", 0.75, 0.25, 0], ["Rh", "2c", 0.25, 0.25, 0.8034]], "relaxed_in": "r²SCAN", "starting_structure": "a calculated one from the Alexandria database"}, "values": {"mean_charges_e": {"Ba": 0.99, "Mg": 1.45, "Rh": -2.44}, "mean_basin_volumes_Å3": {"Ba": 31.3, "Mg": 7.1, "Rh": 40.4}}, "ground_state": {"method": "r²SCAN", "program": "our DFT code", "energy_above_hull_meV_per_atom": 54, "magnetic_order": "none"}, "run_times": {"this_property": ["Our DFT code, r²SCAN single point with Bader charges (6 atoms, 512 k-points): 12 s on 4 vCPUs (AMD EPYC)."]}}